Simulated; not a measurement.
{"property": "capture of carriers at a defect's level", "host": "α-quartz SiO₂", "formula": "SiO2", "space_group": "P3_221", "defect": "Sn on a site of Si next to Sn on a site of Si", "symbol": "Sn_Si–Sn_Si", "level": "(0/-1)", "series": ["Capture at the levels of Sn_Si–Sn_Si in α-quartz SiO₂", "Capture at the (0/-1) level of Sn_Si in α-quartz SiO₂, alone and with a neighbouring defect"], "method": "Every value is calculated by DFT, and not measured, in our plane-wave PAW DFT code. Each is under its method's name: the screened hybrid HSE06; DD-r²SCAN, which is r²SCAN with a share of 1/ε∞ = 0.417 of unscreened exact exchange; the middle-range hybrid HISS; or plain r²SCAN, whose gap is too narrow. The cell has 144 sites, on r²SCAN's lattice, with one mean-value k-point and smooth cutoffs centred on 510 eV (HSE06 and HISS) and 540 eV (DD-r²SCAN and r²SCAN). Each charge's start came from a search of many sites, shapes and spins in r²SCAN and HSE06, on an earlier build. HSE06 relaxed those starts. To find two states that a downhill path joins, one charge's structure is then given the other charge and relaxed. Each method relaxed both states at those spins, and followed each along the line through the minima, with closed shells kept unpolarised. Lower electronic states were searched for at both minima's structures, and not at the other points. The points take a looser SCF tolerance than the default, which moved a test's energy by under 0.2 meV. Where the carrier leaves its orbital on the defect, the difference of the two curves is extended as a straight line. Levels have Kumagai and Oba's correction (Phys. Rev. B 89, 195205), and count from that method's own band edges. The ions beyond the cell are added, as a second vibration that a point charge displaces, to the relaxation energies, Huang–Rhys factors, light, barriers and cross-sections. Cross-sections follow Alkauskas, Yan and Van de Walle (Phys. Rev. B 90, 075202), on each method's anharmonic curves. All take HSE06's electron–phonon coupling with the bands within 26 meV of the edge, uncorrected for the cell's charge, and a point charge's Sommerfeld factor at HSE06's harmonic mean mass. That analysis is by our own code. There is no spin–orbit coupling, dispersion term, vibrational entropy or narrowing of the gap by vibrations.", "lab_check": {"result": "This kind missed most of the marks that were set before it was compared with measurements. Only its levels passed. The figures are HSE06's, mostly for Si, Ge and GaN, and no gate oxide or silicon nitride was checked.", "levels": "Passed in HSE06 and DD-r²SCAN, and missed in the other two. 55 of 57 were found, and missed by 0.13 eV on average (10% of the gap), and by up to 0.67. DD-r²SCAN's missed by 0.13, HISS's by 0.18 and r²SCAN's by 0.28. Differences within a host missed by 0.14 eV, which is 90% of their mean size, though those over 0.2 eV had the right sign in 93% of pairs. The only three in oxides (Ga₂O₃ and ZnO) were all about 0.4 eV too shallow (34 to 71% of their depth). HSE06's gaps of GaN and AlN are 8% too narrow, and the other hybrids' 5 to 16% too wide. Oxides' gaps may be further off.", "relaxation_energies": "Missed. 20 were too large by 0.17 eV on average (53% of the measured mean), as an offset and not a factor, and the other hybrids' were larger still. In GaN about 0.07 eV of that comes from how the measured ones are defined. Changes within a host were good to 28%, and those over 0.1 eV had the right sign in 96% of pairs. Ten phonon energies were 37% too low, largely as they leave out the ions beyond the cell.", "light": "Missed. All 16 energies were too low, by 0.45 eV on average (17%; DD-r²SCAN's missed by 12% and HISS's by 11%) and by up to 1.3 in ZnO, though changes over 0.2 eV within a host all had the right sign. Ten widths in GaN were within 11% on average, but their order was unreliable.", "cross_sections": "Missed badly. 30 of 44 got a value. The 16 that release under three times their relaxation energy were off by a median factor of 10, and by up to 10⁵. The other 14 were off by a median factor of about 6,000, and by up to 10¹⁰ or more, nearly all too low, as were all 7 at attractive centres.", "barriers": "Missed. The cross-sections' own had a value for only 11, which missed by 0.02 eV on average, or as much as their size. Of the 16 classical barriers on the curves, 8 were under 0.1 eV, and the rest were 0.12 to 2.3 eV. So a high barrier or a small cross-section here doesn't show that the real capture is slow."}, "known_error": "A random sample, of 69 levels of 25 defects, was repeated in HSE06 in a cell about twice as large, at one k-point. In gaps over 2 eV the levels moved by 0.3% of the gap on average, the relaxation energies by 1.5% of their mean and the barriers by 5% of theirs. In narrower gaps those were 1.3%, 7% and 27%, the last mostly in a few cases. Cross-sections typically moved under twofold, but at worst by over 10⁵ (in Ge). By the later, fuller set of those repeats, about one in nine distances between the minima, and one in seven Huang–Rhys factors, moved by 10% or more. Searching 26 crossings in all coordinates changed their barriers by about 20% of their mean, and lowered 5 by over 0.1 eV. In a small cell, VASP's HSE06 repeated 172 sums of the two relaxation energies to 0.3% of their mean in the wider gaps, and to 0.5% in the narrower. In one more it ended in another electronic state, and was 55% higher. A barrier that rests on an extended curve is rough. Searching 61 defects again, with three times the random moves, found a lower state at 7 of their 183 stable charges (4%).", "definitions": "Q is the mass-weighted distance along the straight line from the higher charge's minimum (x = 0) to the lower's (x = 1). A charge's relaxation energy is its energy at the other's structure above its own minimum. Its phonon energy is from the cell's curvature along Q about that minimum, and its Huang–Rhys factor counts the phonons in its relaxation. A barrier on the curves is the least classical energy at which the two states meet, with the carrier at its band's edge. Tunnelling or a crossing off the line can make a real activation energy far lower, and a repulsive centre's field adds to it. Marcus's is (released − λ)²/4λ, for the mean relaxation energy λ, where the two are within twofold. A capture is inverted if it releases more than the final charge's relaxation energy. Light's energies are vertical ones, between the level and that band's edge. They're given where they lie in the gap and both charges keep the carrier on the defect, and don't show that it glows. A width is at half height, for a Gaussian. It takes one vibration along the line for all those in the cell, and so is narrower than they would give wherever soft and stiff ones both take part. A cross-section is for direct capture by many phonons alone, into one final structure, and is the coefficient over √(3kT/m), with the density-of-states mass. It leaves out capture through excited or hydrogen-like states, other vibrations, Auger capture and light, so a real one can be far larger. The carrier is taken to be in its band, though many oxides trap holes by themselves. A host's atom between the sites, with an empty site beside it, has sometimes just swung aside by about 1 Å, with its bonds whole. A small v is a vacancy.", "notes_with_values_in_HSE06_unless_they_name_another_method": ["Some of these results are doubtful; see the notes after them."], "band_gap_eV": {"HSE06": 7.82, "DD-r²SCAN": 10.58, "HISS": 8.97, "r²SCAN": 6.61}, "level_above_valence_band_eV": {"HSE06": 5.67, "DD-r²SCAN": 7.5, "HISS": 6.59, "r²SCAN": 4.64}, "distance_between_the_minima_u½Å": {"HSE06": 5.64, "DD-r²SCAN": 5.89, "HISS": 5.83, "r²SCAN": 5.65}, "longest_move_of_an_atom_Å": {"HSE06": 0.59, "DD-r²SCAN": 0.61, "HISS": 0.6, "r²SCAN": 0.59}, "part_of_each_relaxation_energy_from_ions_beyond_the_cell_eV": 0.33, "states": [{"charge": 0, "net_spin_μB": 0, "structure_in_HSE06": "One Sn lies on a 4-fold site of Si, with 4 O at 1.90 to 1.91 Å. One Sn lies on a 4-fold site of Si, with 4 O at 1.90 to 1.91 Å. Those two atoms are 3.38 Å apart.", "relaxation_energy_eV": {"HSE06": 2.21, "DD-r²SCAN": 2.54, "HISS": 2.48, "r²SCAN": 2.07}, "phonon_energy_meV": {"HSE06": 22, "DD-r²SCAN": 23, "HISS": 23, "r²SCAN": 21}, "Huang_Rhys_factor": {"HSE06": 89.0, "DD-r²SCAN": 100.0, "HISS": 98.0, "r²SCAN": 85.0}}, {"charge": -1, "net_spin_μB": 1, "structure_in_HSE06": "One Sn lies on a 4-fold site of Si, with 4 O at 1.94 to 2.02 Å. One Sn lies on a 4-fold site of Si, with 4 O at 1.93 to 1.97 Å. Those two atoms are 2.87 Å apart.", "relaxation_energy_eV": {"HSE06": 1.53, "DD-r²SCAN": 1.9, "HISS": 1.77, "r²SCAN": 1.44}, "phonon_energy_meV": {"HSE06": 27, "DD-r²SCAN": 28, "HISS": 28, "r²SCAN": 26}, "Huang_Rhys_factor": {"HSE06": 47.0, "DD-r²SCAN": 59.0, "HISS": 54.0, "r²SCAN": 45.0}}], "electron_capture": {"reaction": "Sn_Si–Sn_Si(0) + e⁻ → Sn_Si–Sn_Si(-1)", "centre": "neutral", "energy_released_eV": {"HSE06": 2.15, "DD-r²SCAN": 3.08, "HISS": 2.38, "r²SCAN": 1.97}, "barrier_on_the_curves_eV": {"HSE06": "not found, as the level stops moving", "DD-r²SCAN": "not found, as the level stops moving", "HISS": "not found, as the level stops moving", "r²SCAN": "not found, as the level stops moving"}, "Marcus's_barrier_eV": {"HSE06": 0.01, "DD-r²SCAN": 0.08, "HISS": 0.01, "r²SCAN": 0.01}, "emitted_light_eV": {"HSE06": 0.62, "DD-r²SCAN": 1.18, "HISS": 0.62, "r²SCAN": 0.53}, "its_width_at_0_K_eV": {"HSE06": 0.5, "DD-r²SCAN": 0.5}, "absorbed_light_that_frees_the_carrier_eV": {"HSE06": 4.36, "DD-r²SCAN": 5.62, "HISS": 4.86, "r²SCAN": 4.05}, "no_cross_section": "The curves give none."}, "hole_capture": {"reaction": "Sn_Si–Sn_Si(-1) + h⁺ → Sn_Si–Sn_Si(0)", "centre": "attractive", "energy_released_eV": {"HSE06": 5.67, "DD-r²SCAN": 7.5, "HISS": 6.59, "r²SCAN": 4.64}, "barrier_on_the_curves_eV": {"DD-r²SCAN": "over 2.5", "HISS": "over 2.5"}, "Marcus's_barrier_eV": {"HSE06": 1.93, "DD-r²SCAN": "over 2.5", "HISS": 2.35, "r²SCAN": 1.18}, "emitted_light_eV": {"HSE06": 3.46, "DD-r²SCAN": 4.96, "HISS": 4.11, "r²SCAN": 2.56}, "its_width_at_0_K_eV": {"HSE06": 0.67, "DD-r²SCAN": 0.7, "HISS": 0.7, "r²SCAN": 0.64}, "absorbed_light_that_frees_the_carrier_eV": {"HSE06": 7.2, "DD-r²SCAN": 9.4, "HISS": 8.36, "r²SCAN": 6.08}, "doubts_on_the_cross_section": "An attractive centre often captures much faster through its hydrogen-like states.", "direct_multiphonon_cross_section_at_300_K_cm²": {"HSE06": "under 1e-24", "DD-r²SCAN": "under 1e-24", "HISS": "under 1e-24", "r²SCAN": 1.2e-22}, "in_HSE06": {"coupling_eV_per_u½Å": 0.0071, "coupling_taken_at": "Sn_Si–Sn_Si(0)", "Sommerfeld_factor_at_300_K": 63.0}}, "agreement_between_methods": {"the_level_lies": {"in the gap's upper half": "HSE06, DD-r²SCAN, HISS and r²SCAN"}, "the_electron's_capture_is": {"inverted": "HSE06, DD-r²SCAN, HISS and r²SCAN"}, "the_hole's_capture_is": {"inverted": "HSE06, DD-r²SCAN, HISS and r²SCAN"}, "range_of_λ_among_the_hybrids_as_percent_of_its_mean": 17}, "atoms_in_HSE06": {"orbital_that_takes_the_carrier": "By Löwdin's projections at x = 0.4 and one k-point, which can make like atoms differ, it has 26% on Sn1 (mostly s), 23% on Sn2 (mostly s), 16% on O3 (mostly p) and 6% on O4 (mostly p), and 1% on the half of the atoms that is furthest from the defect.", "bonds_and_near_distances_that_change_most_Å_from_0_to_-1": ["Sn1–Sn2 3.38 → 2.87", "O3–Sn1 1.912 → 2.024", "O4–Sn1 1.902 → 1.972", "O3–Sn2 1.900 → 1.969", "O1–Sn1 1.898 → 1.943", "O5–Sn1 1.909 → 1.953", "O6–Sn2 1.910 → 1.951"], "columns": "atom | place at x = 0, in Å from the defect's middle | move to x = 1, in Å | moments at x = 0 and 1, in μB | Bader charges likewise", "nearest_atoms": ["Sn1 | -0.46 1.30 0.98 | 0.10 -0.21 -0.17 | 0.00 0.24 | 2.59 2.16", "Sn2 | 0.46 -1.30 -0.98 | -0.13 0.14 0.14 | 0.00 0.16 | 2.59 2.31", "O3 | -0.73 0.10 -0.49 | -0.56 -0.16 -0.08 | 0.00 0.33 | -1.26 -1.15", "O7 | 1.55 -1.84 0.50 | 0.09 -0.02 -0.08 | 0.00 0.05 | -1.49 -1.52"]}, "curves_in_HSE06": {"columns": "x | Q in u½Å | the cell's energy in eV above its own minimum, of Sn_Si–Sn_Si(0) | of Sn_Si–Sn_Si(-1). Brackets mark a point that the curve leaves out, as one charge's electrons are changing their state there or before it, and a dash one that wasn't obtained.", "points": ["-1.08 | -6.09 | 2.618 | 3.659", "-0.82 | -4.63 | 1.426 | 2.634", "-0.56 | -3.16 | 0.626 | 1.950", "-0.28 | -1.59 | 0.149 | 1.498", "0.00 | 0.00 | 0.000 | 1.196", "0.20 | 1.13 | 0.070 | 0.969", "0.40 | 2.26 | 0.282 | 0.678", "0.60 | 3.38 | 0.644 | 0.358", "0.80 | 4.51 | 1.172 | 0.101", "1.00 | 5.64 | 1.881 | 0.000", "1.24 | 7.01 | 2.995 | 0.174", "1.44 | 8.15 | 4.138 | 0.614", "1.66 | 9.37 | 5.575 | 1.411", "1.88 | 10.62 | 7.294 | 2.617"]}, "host_crystal": {"primitive_cell_Å": ["4.9192 0.0000 0.0000", "-2.4596 4.2602 0.0000", "0.0000 0.0000 5.4160"], "supercell_matrix": [[-2, 1, 0], [-2, -3, 0], [2, 1, 2]], "nearest_image_Å": 13, "means_over_directions_in_r²SCAN": {"optical_permittivity": 2.4, "static_permittivity": 4.5, "mean_longitudinal_optical_phonon_meV": 124}, "masses_of_one_band_and_valley_in_HSE06": {"electron": {"density_of_states": 0.49, "harmonic_mean": 0.49}, "hole": {"density_of_states": 4.2, "harmonic_mean": 3.0}}}, "notes_on_the_results": {"notes_with_values_in_HSE06_unless_they_name_another_method": ["The search for starts, in HSE06 or r²SCAN, met a state well under its own lowest Sn_Si–Sn_Si(-1), at this charge or another, in which the host had rearranged further or another defect had formed. That state wasn't taken as a start.", "In the search for starts this pair at 0 lay above its separated parts at every Fermi level, so there it isn't bound, and would last only while they can't move.", "In HSE06, DD-r²SCAN, HISS and r²SCAN the level stops moving along the line before it reaches the conduction band. An excited state, which an extended curve may follow, or other motions could still take it there, so this doesn't show that electrons are captured slowly.", "In DD-r²SCAN and HISS an atom moves by over 0.6 Å, so one straight vibration describes the change only roughly.", "A level that involves a strongly relaxed state can depend on the cell. "]}, "run_times": ["HSE06 relaxation and search for lower electronic states in our DFT code, 3 runs (144 atoms): 16 to 24 s each on one H100.", "HSE06 in our DFT code: both charges' relaxations, the points of both curves, and the searches for lower electronic states (144 atoms): 128 s on one H100.", "HSE06 relaxation of the perfect supercell, and band edges in the primitive cell, in our DFT code (144 atoms): 15 s on one H200.", "HSE06 electron–phonon couplings with the band edges in our DFT code (144 atoms): 103 s on one H100.", "DD-r²SCAN in our DFT code: both charges' relaxations, the points of both curves, and the searches for lower electronic states (144 atoms): 241 s on one H100.", "DD-r²SCAN relaxation of the perfect supercell, and band edges in the primitive cell, in our DFT code (144 atoms): 14 s on one H200.", "HISS in our DFT code: both charges' relaxations, the points of both curves, and the searches for lower electronic states (144 atoms): 270 s on one H100.", "HISS relaxation of the perfect supercell, and band edges in the primitive cell, in our DFT code (144 atoms): 24 s on one H200.", "r²SCAN in our DFT code: both charges' relaxations, the points of both curves, and the searches for lower electronic states (144 atoms): 571 s on 32 vCPUs (Intel Xeon 6975P-C).", "r²SCAN relaxation of the perfect supercell, and band edges in the primitive cell, in our DFT code (144 atoms): 10 s on 32 vCPUs (AMD EPYC)."]}